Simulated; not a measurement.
{"conductor": "Mo (bcc)", "space_group": "Im-3m (229)", "shape": "a free-standing (110) film", "atoms_in_the_bare_cut's_repeat": "Mo8", "nominal_thickness_nm_at_r²SCAN's_lattice": 1.78, "series": ["The (110) films of Mo (bcc)", "Conductors' bare films of about 1.8 nm in thickness"], "about": "The ballistic conductance counts the channels that are open along the current, with the atoms at rest. It's the most that this perfect periodic structure could pass, with ideal contacts, and isn't a resistivity: a real line conducts far less once it's longer than a mean free path, and roughness can scatter its surface's states most.", "method": "Plane-wave PAW DFT in VASP, in r²SCAN, PBEsol, RPBE and PBEsol+SOC, at 450 eV, with the datasets Mo_pv, about 15 Å of vacuum and no dipole correction. The structure is r²SCAN's, and in PBEsol and RPBE it's scaled evenly to that method's own bulk volume, without being relaxed again. PBEsol+SOC adds spin–orbit coupling to PBEsol's converged potential, without further self-consistency. The self-consistent run, which gives the work function, has a Gaussian smearing of 0.06 eV, and k-points that span 60 Å or more. In its fixed potential we took the bands and their slopes at 2522 k-points in r²SCAN, on a mesh that is 3 times as fine near the Fermi level. Our own script then continued each level linearly across its cell of that mesh, found the chemical potential at 300 K, and averaged the number of open channels over the electrons' energies. The bulk's values are calculated likewise, along the same direction. The nominal thickness is that of a layer that holds the conductor's atoms at the bulk's mean volume for an atom. The excess energy is at 0 K, over as much of the bulk crystal as its atoms make. 1 fΩ m² is 10⁻¹⁵ Ω m², and one quantum is 77.5 µS.", "structure_found_by": "It's a flat cut through the crystal. It keeps r²SCAN's bulk lattice along its plane, in the shortest repeat. PBEsol relaxed all its atoms, both as cut and from a shaken start with no symmetry. The shaken one ended no lower, to within 5 meV, so r²SCAN then relaxed the other. Longer repeats and other packings weren't searched, so it needn't be the lowest form, and a real film might reconstruct or break up. r²SCAN's relaxation has 0.1 eV of smearing, and k-points that span 40 Å or more. With those it also tried a start with parallel moments and one with mixed signs. No moment of 0.1 μB stayed that lowers the cell by 3 meV, so the final runs start with no spin.", "tests": "Our sums gave free electrons' exact conductance within 1% in one, two and three dimensions, but they can miscount at a node or a small gap, usually upwards, unless the mesh there is very fine. Several metals' bulk conductances are within about 1% of those that a second code, our DFT code, gave by another method, and CoSi's and CuAl2's within 3%. A finer mesh moved most tested bulks' by at most about 1%. In seven films, of Cu, Ru, Mo, NiAl, MoP, CoSi and NbAs, a cutoff of 600 eV, 5 Å more vacuum, denser k-points or a finer mesh for the bands moved r²SCAN's conductance by at most 1.1%, its excess energy by 0.4% and its work function by 0.03 eV (0.7%). ", "lab_check": "The conductance hasn't been checked against measurements. The work functions missed our check, on 24 clean faces of ten elements, in films of 1.5 nm or more, against Derry, Kern and Worth's recommended values (as arXiv:1902.07811 quotes them). On average r²SCAN's were 0.28 eV (5.9%) off, PBEsol's 0.20 eV (4.2%) and RPBE's 0.41 eV (8.7%), mostly too low, where our mark was 5%. Their changes between faces were 38 to 43% off, against a mark of 35%, though about 89% had the right sign.", "results": {"r²SCAN": {"ballistic_conductance_along": {"[1-1-1]": {"in_quanta_of_2e2_over_h_per_nm_of_width": 30.0, "per_area_of_the_cross_section_per_fOhm_m2": 1.3, "the_bulk's_per_fOhm_m2": 1.2, "over_the_bulk's": 1.08, "quanta_with_the_chemical_potential_shifted_by_eV": {"-0.2": 29.2, "-0.1": 29.4, "+0.1": 30.6, "+0.2": 32.6}, "conductivity_over_the_bulk's_if_all_states_had_one_lifetime": 0.919}, "[001]": {"in_quanta_of_2e2_over_h_per_nm_of_width": 31.0, "per_area_of_the_cross_section_per_fOhm_m2": 1.34, "the_bulk's_per_fOhm_m2": 1.23, "over_the_bulk's": 1.09, "quanta_with_the_chemical_potential_shifted_by_eV": {"-0.2": 30.7, "-0.1": 30.7, "+0.1": 30.9, "+0.2": 32.2}, "conductivity_over_the_bulk's_if_all_states_had_one_lifetime": 0.952}}, "density_of_states_at_the_chemical_potential_per_eV_and_atom_of_the_conductor": 0.674, "the_bulk's_density_of_states": 0.543, "work_function_eV": 4.6, "excess_energy_eV_per_atom": 0.334, "excess_energy_per_nominal_surface_J_m2": 3.04}, "PBEsol": {"lengths_scaled_by": 0.992, "ballistic_conductance_along": {"[1-1-1]": {"in_quanta_of_2e2_over_h_per_nm_of_width": 31.7, "per_area_of_the_cross_section_per_fOhm_m2": 1.39, "the_bulk's_per_fOhm_m2": 1.29, "over_the_bulk's": 1.07, "quanta_with_the_chemical_potential_shifted_by_eV": {"-0.2": 30.7, "-0.1": 31.1, "+0.1": 32.8, "+0.2": 35.2}, "conductivity_over_the_bulk's_if_all_states_had_one_lifetime": 0.909}, "[001]": {"in_quanta_of_2e2_over_h_per_nm_of_width": 32.2, "per_area_of_the_cross_section_per_fOhm_m2": 1.41, "the_bulk's_per_fOhm_m2": 1.31, "over_the_bulk's": 1.07, "quanta_with_the_chemical_potential_shifted_by_eV": {"-0.2": 32.0, "-0.1": 32.0, "+0.1": 32.8, "+0.2": 34.3}, "conductivity_over_the_bulk's_if_all_states_had_one_lifetime": 0.934}}, "density_of_states_at_the_chemical_potential_per_eV_and_atom_of_the_conductor": 0.708, "the_bulk's_density_of_states": 0.584, "work_function_eV": 4.68, "excess_energy_eV_per_atom": 0.34, "excess_energy_per_nominal_surface_J_m2": 3.15}, "RPBE": {"lengths_scaled_by": 1.0062, "ballistic_conductance_along": {"[1-1-1]": {"in_quanta_of_2e2_over_h_per_nm_of_width": 30.6, "per_area_of_the_cross_section_per_fOhm_m2": 1.32, "the_bulk's_per_fOhm_m2": 1.22, "over_the_bulk's": 1.08, "quanta_with_the_chemical_potential_shifted_by_eV": {"-0.2": 29.5, "-0.1": 29.9, "+0.1": 31.5, "+0.2": 33.9}, "conductivity_over_the_bulk's_if_all_states_had_one_lifetime": 0.908}, "[001]": {"in_quanta_of_2e2_over_h_per_nm_of_width": 31.3, "per_area_of_the_cross_section_per_fOhm_m2": 1.35, "the_bulk's_per_fOhm_m2": 1.25, "over_the_bulk's": 1.08, "quanta_with_the_chemical_potential_shifted_by_eV": {"-0.2": 30.7, "-0.1": 30.9, "+0.1": 31.5, "+0.2": 33.0}, "conductivity_over_the_bulk's_if_all_states_had_one_lifetime": 0.938}}, "density_of_states_at_the_chemical_potential_per_eV_and_atom_of_the_conductor": 0.741, "the_bulk's_density_of_states": 0.602, "work_function_eV": 4.41, "excess_energy_eV_per_atom": 0.295, "excess_energy_per_nominal_surface_J_m2": 2.65}, "PBEsol+SOC": {"lengths_scaled_by": 0.992, "ballistic_conductance_along": {"[1-1-1]": {"in_quanta_of_2e2_over_h_per_nm_of_width": 31.4, "per_area_of_the_cross_section_per_fOhm_m2": 1.38, "the_bulk's_per_fOhm_m2": 1.28, "over_the_bulk's": 1.07, "quanta_with_the_chemical_potential_shifted_by_eV": {"-0.2": 30.3, "-0.1": 30.7, "+0.1": 32.3, "+0.2": 34.3}, "conductivity_over_the_bulk's_if_all_states_had_one_lifetime": 0.904}, "[001]": {"in_quanta_of_2e2_over_h_per_nm_of_width": 31.6, "per_area_of_the_cross_section_per_fOhm_m2": 1.38, "the_bulk's_per_fOhm_m2": 1.3, "over_the_bulk's": 1.07, "quanta_with_the_chemical_potential_shifted_by_eV": {"-0.2": 31.2, "-0.1": 31.2, "+0.1": 32.0, "+0.2": 33.2}, "conductivity_over_the_bulk's_if_all_states_had_one_lifetime": 0.926}}, "density_of_states_at_the_chemical_potential_per_eV_and_atom_of_the_conductor": 0.71, "the_bulk's_density_of_states": 0.583}}, "agreement_on_the_conductance_per_area": {"[1-1-1]": {"range_across_methods_as_percent_of_their_mean": 6, "it_is": "above the bulk's in every method"}, "[001]": {"range_across_methods_as_percent_of_their_mean": 5, "it_is": "above the bulk's in every method"}}, "inside_the_film": {"about": "In r²SCAN. The shares of the conductance along [1-1-1] weigh each state by its projections on the atoms' spheres, which favour d orbitals.", "layers": 8, "spacings_of_the_top_layers_in_the_bulk_and_here_A": [[2.23, 2.129], [2.23, 2.244], [2.23, 2.233]], "percent_of_the_conductance_by_layer_from_the_top": [["Mo", 18.8], ["Mo", 10.1], ["Mo", 10.6], ["Mo", 10.4], ["Mo", 10.4], ["Mo", 10.6], ["Mo", 10.1], ["Mo", 18.9]]}, "structure_in_r²SCAN": {"repeat_A": [[2.7315, 0.0, 0.0], [-0.9105, 2.5753, 0.0]], "currents'_directions": {"[1-1-1]": [1.0, 0.0, 0.0], "[001]": [0.577, 0.816, 0.0]}, "atoms_A": [["Mo", 0.91, 1.288, 7.578], ["Mo", 0.0, 0.0, 9.707], ["Mo", 0.91, 1.288, 11.951], ["Mo", 0.0, 0.0, 14.184], ["Mo", 0.91, 1.288, 16.416], ["Mo", 0.0, 0.0, 18.649], ["Mo", 0.91, 1.288, 20.893], ["Mo", 0.0, 0.0, 23.022]]}, "run_times": ["r²SCAN relaxation of a bulk crystal, in VASP, 2 runs (1 atoms): 13 to 24 s each on 16 vCPUs (AMD EPYC).", "r²SCAN bands of a bulk crystal, in VASP (1 atoms): 185 s on 16 vCPUs (AMD EPYC).", "PBEsol relaxation of a bulk crystal, in VASP, 2 runs (1 atoms): 6 to 12 s each on 16 vCPUs (AMD EPYC).", "PBEsol bands of a bulk crystal, in VASP (1 atoms): 104 s on 16 vCPUs (AMD EPYC).", "RPBE relaxation of a bulk crystal, in VASP, 2 runs (1 atoms): 9 to 10 s each on 16 vCPUs (AMD EPYC).", "RPBE bands of a bulk crystal, in VASP (1 atoms): 79 s on 16 vCPUs (AMD EPYC).", "PBEsol bands with spin–orbit coupling of a bulk crystal, in VASP (1 atoms): 336 s on 16 vCPUs (AMD EPYC).", "PBEsol relaxation of a film, in VASP, 2 runs (8 atoms): 284 to 803 s each on 16 vCPUs (AMD EPYC).", "r²SCAN relaxation of a film, in VASP (8 atoms): 647 s on 16 vCPUs (Intel Xeon).", "r²SCAN single point of a film, in VASP, 2 runs (8 atoms): 643 to 648 s each on 16 vCPUs (Intel Xeon).", "r²SCAN bands of a film, in VASP (8 atoms): 4,986 s on 16 vCPUs (AMD EPYC).", "r²SCAN single point of a bulk crystal, in VASP (1 atoms): 61 s on 16 vCPUs (AMD EPYC).", "PBEsol bands of a film, in VASP (8 atoms): 5,053 s on 16 vCPUs (Intel Xeon).", "PBEsol single point of a bulk crystal, in VASP (1 atoms): 27 s on 16 vCPUs (AMD EPYC).", "RPBE bands of a film, in VASP (8 atoms): 2,262 s on 16 vCPUs (AMD EPYC).", "RPBE single point of a bulk crystal, in VASP (1 atoms): 32 s on 16 vCPUs (AMD EPYC).", "PBEsol bands with spin–orbit coupling of a film, in VASP (8 atoms): 24,701 s on 16 vCPUs (Intel Xeon)."]}